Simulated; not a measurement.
{"formula": "Ta5Nb5W2", "space_group": "C2/m", "property": "relaxed structure and formation energy", "method": {"name": "r²SCAN", "program": "dft", "known_error": "On alloys and other crystals with few anions or none in our tests, it missed measured formation enthalpies by 0.05 eV per atom and volumes by 1.5% on average. Its competing phases and elements may have used any of our builds. Put on one zero, their energies agreed within 0.13 meV per atom in nine of ten, but about one magnetic run in fifty ended in another state."}, "notes": ["A learned potential took the relaxation's first steps, and DFT finished it. No distortion of lower symmetry was looked for, except any that an order of spins or orbitals brings, so the crystal may be unstable against one.", "The values with spin–orbit coupling rest on a further run, with no atom moved. All the others leave it out.", "The hull is built from a list of measured and predicted phases of these elements, in the same method. Most of those were relaxed by a learned potential and then loosely by DFT, which in a few left the potential's cell as it was.", "In our tests the cohesive energies of 22 transition metals missed by 0.4 eV per atom on average, and a compound carries its elements' errors in proportion.", "The states at the Fermi level are averaged over about 0.1 eV.", "A label such as Ta1 counts that element's sites, in the structure's order.", "The formation energy is relative to bcc Ta, bcc Nb and bcc W.", "Our list of phases has no other structure of this formula, so none was compared."], "values": {"formation_energy_eV_per_atom": -0.033, "energy_above_hull_meV_per_atom": 8, "cohesive_energy_eV_per_atom": 7.36, "band_gap_eV": 0.0, "states_at_fermi_level_per_eV_per_atom": 1.07, "unenhanced_sommerfeld_coefficient_mJ_per_K2_per_mol_of_atoms": 2.53, "density_g_per_cm3": 13.65, "volume_Å3_per_atom": 17.6, "magnetic_order": "none", "formation_energy_with_spin_orbit_eV_per_atom": -0.031, "band_gap_with_spin_orbit_eV": 0.0, "states_at_fermi_level_with_spin_orbit_per_eV_per_atom": 1.08, "dimensions_of_bonding": 3, "is_polar": false, "nearest_neighbours_Å": {"Nb–W": 2.78, "Ta–Nb": 2.79, "Ta–W": 2.79}, "neighbours": {"Ta1": "2 W at 2.82 Å, 10 Nb (4 at 2.86, 2 at 3.24 and 4 at 3.27 Å) and 2 Ta at 2.89 Å", "Ta2": "2 W at 2.79 and 2.83 Å, 6 Nb (3 at 2.81 to 2.88 and 3 at 3.30 to 3.34 Å) and 6 Ta at 2.88 to 3.23 Å", "Ta3": "7 Nb at 2.79 to 3.26 Å, 3 W (2 at 2.83 and 1 at 3.30 Å) and 4 Ta (1 at 2.88, 1 at 2.89 and 2 at 3.23 Å)", "Nb1": "8 Ta (2 at 2.79, 4 at 2.81 and 2 at 3.34 Å), 2 Nb at 2.81 Å and 4 W at 3.28 Å", "Nb2": "3 W (1 at 2.78 and 2 at 3.31 Å), 5 Nb (4 at 2.80 to 2.87 and 1 at 3.36 Å) and 6 Ta (3 at 2.86 to 2.87 and 3 at 3.24 to 3.26 Å)", "Nb3": "3 W (2 at 2.80 and 1 at 3.35 Å), 3 Nb (1 at 2.81, 1 at 2.84 and 1 at 2.87 Å) and 8 Ta at 2.88 to 3.30 Å", "W": "8 Nb (3 at 2.78 to 2.80 and 5 at 3.28 to 3.35 Å) and 6 Ta (5 at 2.79 to 2.83 and 1 at 3.30 Å)"}, "lowest_mixture_of_other_formulas": [{"formula": "Nb", "share_of_atoms": 0.417}, {"formula": "Ta3W", "space_group": "Immm", "share_of_atoms": 0.333, "formation_energy_eV_per_atom": -0.064, "structure_is_from": "Alexandria"}, {"formula": "Ta2W", "space_group": "I4/mmm", "share_of_atoms": 0.25, "formation_energy_eV_per_atom": -0.079, "structure_is_from": "Alexandria"}], "energy_above_that_mixture_meV_per_atom": 8}, "structure": {"cell": {"a": 9.842, "b": 4.637, "c": 9.813, "beta": 109.37}, "sites": [["Ta", "2a", 0, 0, 0], ["Ta", "4i", 0.162, 0, 0.5037], ["Ta", "4i", 0.2545, 0, 0.254], ["Nb", "2d", 0, 0.5, 0.5], ["Nb", "4i", 0.3276, 0, 0.9942], ["Nb", "4i", 0.4219, 0, 0.7507], ["W", "4i", 0.0821, 0, 0.751]], "relaxed_in": "r²SCAN", "before_relaxation": {"source": "a calculated one from the Alexandria database", "space_group": "C2/m", "cell": {"a": 9.94, "b": 4.647, "c": 9.836, "beta": 109.77}, "sites": [["Ta", "2a", 0, 0, 0], ["Ta", "4i", 0.1622, 0, 0.5028], ["Ta", "4i", 0.2548, 0, 0.2537], ["Nb", "2d", 0, 0.5, 0.5], ["Nb", "4i", 0.3283, 0, 0.9945], ["Nb", "4i", 0.4213, 0, 0.7505], ["W", "4i", 0.0821, 0, 0.7508]]}}, "notes_on_the_results": {"notes": ["The relaxed crystal is itself among the listed phases, one from Alexandria.", "No lower state came from starting with parallel or opposed spins."]}, "run_times": {"relaxation_and_ground_state": ["The learned potential PET-MAD, first guess at the structure, which DFT may not use (12 atoms): 11 s on 4 vCPUs (AMD EPYC).", "r²SCAN single point, 2 runs (12 atoms): 15 s (144 k-points, light settings) and 27 s (50 k-points, spin-polarised) on 4 vCPUs (AMD EPYC).", "r²SCAN single point, 20 runs: from 9 s (12 atoms, 144 k-points, spin-polarised, light settings) to 20 s (24 atoms, 72 k-points, spin-polarised, light settings) on 16 vCPUs (AMD EPYC), summing to 4.2 min.", "r²SCAN relaxation, 2 runs (12 atoms, 5 steps): 14 s (192 k-points) and 27 s (480 k-points) on 16 vCPUs (AMD EPYC).", "r²SCAN single point with band energies (12 atoms, 240 k-points, bands at 278 k-points): 25 s on 16 vCPUs (AMD EPYC).", "r²SCAN single point with density of states (12 atoms, 100 k-points, 800-point k-mesh for the density of states): 15 s on 16 vCPUs (AMD EPYC).", "r²SCAN+SOC single point with density of states (12 atoms, 100 k-points, 800-point k-mesh for the density of states): 46 s on 16 vCPUs (AMD EPYC).", "Together these used 1.7 vCPU-hours."]}}